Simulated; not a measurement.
{"formula": "Sn2H3CPO3Cl2", "space_group": "P-1", "property": "orbital make-up of the electronic states", "method": {"name": "r²SCAN+rVV10, with Löwdin's projections of the states", "program": "our DFT code", "known_error": "In our tests on 61 crystals, our DFT code and VASP agreed within 0.05 eV on a centre and 1 point on a share nine times in ten, but another choice of orbitals often changes a share by 10 to 60% of itself, and typically moves a centre by 0.1 eV, or by 0.3 for an early metal's d and 0.7 for a metal's p."}, "notes": ["Our DFT code projects the states on free atoms' orbitals, made orthogonal by Löwdin's method, and our own script averages over energy, so counts and shares are approximate.", "A shell's centre is the mean energy of the middle 80% of its filled states, over all its element's atoms, and its marks are the means around their 10% and 90% points. Its count includes its share of the bonds, so a formally empty shell has one too.", "What a shell has below the lowest energy that is counted, as in the 2s bands of N, O and F, is left out, so its count can be short.", "Energies are from the valence-band top, and states are counted down to −12 eV, or −17 for Sn 5s. A shell may have gaps between its marks, so its centre is a mean and needn't be a level. Weight in a distant band can pull a mark far out, and the centre too.", "The shares of the highest filled and the lowest empty state are means over any states that are degenerate with them. Those within 0.3 eV can differ, since a flatter band nearby can outweigh that state.", "The rest of the states lies in shells that aren't named, such as most elements' outer s, or in no orbital, as between the atoms.", "These states are calculated without spin–orbit coupling, which would split Sn 5p.", "The remaining notes are on the crystal's structure and ground state.", "The gap in r²SCAN+rVV10 is typically 20 to 30% too narrow, by our tests."], "structure": {"cell": {"a": 4.698, "b": 6.06, "c": 13.56, "alpha": 80.92, "beta": 88.99, "gamma": 89.78}, "sites": [["Sn", "2i", 0.1853, 0.4382, 0.3664], ["Sn", "2i", 0.2114, 0.7573, 0.0688], ["H", "2i", 0.0296, 0.9669, 0.7137], ["H", "2i", 0.3541, -0.0123, 0.6431], ["H", "2i", 0.3454, 0.8453, 0.7696], ["C", "2i", 0.2602, 0.9843, 0.7174], ["P", "2i", 0.3293, 0.2406, 0.7602], ["O", "2i", 0.2052, 0.2334, 0.866], ["O", "2i", 0.2201, 0.436, 0.685], ["O", "2i", 0.3428, 0.7265, 0.2318], ["Cl", "2i", 0.2094, 0.333, 0.1029], ["Cl", "2i", 0.2203, 0.749, 0.4703]], "relaxed_in": "r²SCAN+rVV10", "starting_structure": "a measured one from the Crystallography Open Database"}, "values": {"filled_shells": {"Sn 5s": {"electrons_per_atom": 1.8, "centre_eV": -3.66, "lower_mark_eV": -8.1, "upper_mark_eV": -0.3}, "Sn 5p": {"electrons_per_atom": 1.1, "centre_eV": -2.84, "lower_mark_eV": -6.2, "upper_mark_eV": -0.4}, "H 1s": {"electrons_per_atom": 0.6, "centre_eV": -4.81, "lower_mark_eV": -6.7, "upper_mark_eV": -3.0}, "C 2p": {"electrons_per_atom": 3.6, "centre_eV": -4.58, "lower_mark_eV": -6.2, "upper_mark_eV": -2.2}, "P 3p": {"electrons_per_atom": 1.2, "centre_eV": -5.85, "lower_mark_eV": -7.3, "upper_mark_eV": -3.8}, "O 2p": {"electrons_per_atom": 5.0, "centre_eV": -3.88, "lower_mark_eV": -7.6, "upper_mark_eV": -1.7}, "Cl 3p": {"electrons_per_atom": 5.5, "centre_eV": -2.13, "lower_mark_eV": -4.0, "upper_mark_eV": -0.9}}, "shares_within_0.3_eV_of_the_valence_band_top_percent": {"Sn 5s": 39, "Cl 3p": 31, "Sn 5p": 15, "O 2p": 13, "the rest": 2}, "shares_within_0.3_eV_of_the_conduction_band_bottom_percent": {"Sn 5p": 72, "Cl 3p": 7, "O 2p": 4, "Sn 5s": 4, "P 3p": 1, "the rest": 12}, "shares_of_the_highest_filled_state_percent": {"Sn 5s": 41, "Cl 3p": 29, "O 2p": 15, "Sn 5p": 13, "the rest": 1}, "shares_of_the_lowest_empty_state_percent": {"Sn 5p": 72, "Cl 3p": 9, "O 2p": 5, "Sn 5s": 3, "the rest": 11}}, "ground_state": {"method": "r²SCAN+rVV10", "program": "our DFT code", "energy_above_hull_meV_per_atom": 0, "magnetic_order": "none"}, "run_times": {"this_property": ["Our DFT code, r²SCAN+rVV10 single point with density of states (24 atoms, 90 k-points, 600-point k-mesh for the density of states): 94 s on 16 vCPUs (AMD EPYC)."]}}